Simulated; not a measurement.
{"formula": "Ga2O3", "crystal": "β-Ga2O3", "space_group": "C2/m", "property": "how much a point defect lowers the lattice thermal conductivity", "of": {"defect": "Sc on Ga's site", "site": "4i (0.3412, 0, 0.1853)", "charge": 0, "unpaired_electrons": 0, "guest's_distance_from_that_site_in_r²SCAN_Å": 0.05, "masses_amu": {"Sc": 45.0, "Ga": 69.7}, "1e20_per_cm3_as_percent_of_the_atoms": 0.11}, "series": ["Defects on Ga's site in β-Ga2O3, at a charge of 0, as scatterers of heat", "Sc on Ga's site in β-Ga2O3, at each charge, as a scatterer of heat", "Sc on Ga's site in different crystals, at a charge of 0, as a scatterer of heat"], "method": {"programs": "VASP 6.6.1 for the forces, phono3py 4.13 for three-phonon scattering and the Boltzmann equation, FourPhonon 1.3 for four-phonon scattering, and our own scripts for the sum over the three lowest branches, isotope scattering (by Tamura's formula), relaxations, force constants and T-matrix", "steps": ["The defect's spin and starting structure were taken from a separate search of ours in VASP, among several structures.", "It was relaxed in r²SCAN in supercells of 90 and 160 sites, and from r²SCAN's structure in HSE06 and in PBEsol in 90, each at that method's own lattice constants. Its distances and stretching constants are given for the large supercell in r²SCAN, and for the small one in the other two.", "In each of those, force constants were calculated for the guest and its first neighbours, and for any far-moved or spin-bearing atoms and their neighbours, by moves of ±0.02 Å, with symmetry used for equivalent atoms. In r²SCAN's small supercell that was done for the nearest 16 atoms, out to about the second neighbours, and every method takes the outer ones' part from there. HSE06 and PBEsol take the change from the small supercell to the large one from r²SCAN. Further out, to about 9 Å, the change in the force constants comes from the defect's strain and the pure crystal's third-order constants.", "Each phonon's rate of scattering is the T-matrix's, which holds to all orders for one defect in an endless crystal (after Mingo and others, 2010). It's averaged over the defect's orientations, multiplied by the concentration, and added to the phonon's other rates. A rate that is given for a frequency is a weighted mean over the phonons within about 12% of it, each scaled to it as the fourth power (or within about 20% and as the square, for the pure crystal's). So near a sharp resonance it can be far from the rate at that very frequency. Mass and bonds interfere, so their separate parts don't add up to the whole. A resonance here is a frequency at which one scattering channel's phase shift rises through an odd multiple of π/2, where that channel scatters as strongly as it can. It may be sharp or very broad, and is counted only if the shift goes on by at least 0.1π before it falls back. The shifts are found with the crystal's spectrum smoothed over about 0.2% of its highest frequency, so a resonance that needs a sharper feature of that spectrum, such as a flat band's edge, isn't counted. In 200 tests on coarser grids of frequencies and wavevectors, 96% gave the same result within 3%. In the others the lowest resonance moved by up to 60%, or was found on only one grid.", "The pure crystal was relaxed in each method, at 0 K and with no thermal expansion. HSE06's was relaxed in r²SCAN with the hybrid's change in the forces and stress added, as found in a supercell of 90 atoms.", "Its harmonic force constants come from moving each atom by ±0.02 Å, in r²SCAN in a supercell of 160 atoms. HSE06's and PBEsol's are those, plus the method's own difference from r²SCAN in 90 atoms. Each supercell has one k-point, away from Γ, and a cutoff of 420 eV. The dipoles' long-range part has VASP's Born charges in PBEsol, and the electronic permittivity in r²SCAN from our DFT code. It's multiplied by 1.05 in HSE06 and 0.91 in PBEsol, as fitted to their distant force constants.", "Its third- and fourth-order constants were fitted to the forces in small, randomly shaken supercells, in r²SCAN and in PBEsol. HSE06 has no fit of its own. It takes r²SCAN's, with the third order multiplied by 0.99, the ratio of the two methods' cubic forces in one shaken supercell.", "The conductivity is the lattice's alone, with three-phonon, four-phonon and natural isotope scattering, and is a mean over directions unless one is named. Relaxation times were summed over a mesh of 2,990 wavevectors, except in the three lowest branches, which our own script summed over 6,000 distinct ones that crowd towards Γ. There the three- and four-phonon rates are interpolated, with the three-phonon ones near Γ calculated on meshes two and four times as fine. For longer waves than were calculated, both are taken to fall as the square of the frequency. What the full solution of the Boltzmann equation adds to the relaxation times' result was taken from a mesh of 126 wavevectors, and the tunnelling between branches was added."], "known_error": "This method missed our pass mark against measurements at 300 K. For 11 impurities that give few free carriers, r²SCAN's added thermal resistivity is typically off by a factor of 1.6, either way, where the mark was 1.5. The worst three are off by 2.5 to 3, and the conductivity itself typically by 22%. Of 21 pairs of their samples that differ clearly, 15 are in the right order. A twelfth impurity gave no result. No oxide is in that check. The change in the force constants is cut off beyond the nearest atoms, in every method alike. Against r²SCAN's own forces for a frozen sound wave, on ten dopants, that put the bonds' part of the scattering off by about 10% in the middle of the acoustic band, and by a typical factor of 1.5 (2.7 at worst) at the lowest frequencies tested, either way. Against published calculations of 12 defects, r²SCAN's added resistivity is within 40% for nine. For three shallow dopants it's about two to four times smaller than theirs, which we haven't explained."}, "results": {"r²SCAN": {"mean_conductivity_at_300_K_W_per_m_K": {"pure": 19.0, "1e17 per cm³": 19.0, "1e18 per cm³": 19.0, "1e19 per cm³": 19.0, "1e20 per cm³": 18.5, "1e21 per cm³": 15.3}, "defects_per_cm3_that_lower_it_by": {"a tenth": 4.1e+20, "half": "over 1e21"}, "with_1e20_defects_per_cm3": {"fall_at_300_K_percent": 2.9, "added_thermal_resistivity_at_300_K_m_K_per_kW": 1.6, "conductivity_at_300_K_with_part_of_the_scattering_W_per_m_K": {"the change of mass alone": 18.8, "the change of the bonds alone": 18.4}, "other_conductivities_W_per_m_K": {"along a, at 300 K": {"pure": 14.1, "with_defects": 13.8}, "along b, at 300 K": {"pure": 24.5, "with_defects": 23.6}, "across a and b, at 300 K": {"pure": 18.6, "with_defects": 18.0}, "at 200 K": {"pure": 32.5, "with_defects": 30.8}, "at 400 K": {"pure": 13.6, "with_defects": 13.3}, "at 600 K": {"pure": 8.71, "with_defects": 8.61}, "with boundaries that limit free paths to 20 nm, at 300 K": {"pure": 6.17, "with_defects": 6.01}, "with boundaries that limit free paths to 100 nm, at 300 K": {"pure": 10.2, "with_defects": 9.86}, "with boundaries that limit free paths to 1000 nm, at 300 K": {"pure": 15.0, "with_defects": 14.5}}, "below_which_half_of_the_heat_is_carried_by_relaxation_times_at_300_K": {"frequency_THz": {"pure": 2.3}, "free_path_nm": {"pure": 79}}, "mean_scattering_rates_of_phonons_at_300_K_per_ns": {"1 THz": {"by_the_defects": 0.051, "by_their_mass_alone": 0.0099, "by_their_bonds_alone": 0.046, "in_the_pure_crystal": 16}, "1.5 THz": {"by_the_defects": 0.27, "by_their_mass_alone": 0.051, "by_their_bonds_alone": 0.26, "in_the_pure_crystal": 36}, "2 THz": {"by_the_defects": 0.95, "by_their_mass_alone": 0.18, "by_their_bonds_alone": 0.99, "in_the_pure_crystal": 63}, "3 THz": {"by_the_defects": 3.9, "by_their_mass_alone": 0.84, "by_their_bonds_alone": 7.2, "in_the_pure_crystal": 130}, "4 THz": {"by_the_defects": 13, "by_their_mass_alone": 5.8, "by_their_bonds_alone": 21, "in_the_pure_crystal": 210}, "6 THz": {"by_the_defects": 16, "by_their_mass_alone": 15, "by_their_bonds_alone": 14, "in_the_pure_crystal": 320}}}, "lowest_resonance": "none up to 7.8 THz, below which over 90% of the pure crystal's heat is carried", "the_guest's_neighbours": [{"to": "3 O", "distance_Å": 2.04, "stretching_constant_eV_per_Å2": 7.3}, {"to": "1 O", "distance_Å": 2.13, "stretching_constant_eV_per_Å2": 4.2}, {"to": "2 O", "distance_Å": 2.18, "stretching_constant_eV_per_Å2": 2.7}], "Ga's_neighbours_in_the_pure_crystal": [{"to": "3 O", "distance_Å": 1.95, "stretching_constant_eV_per_Å2": 6.1}, {"to": "1 O", "distance_Å": 2.01, "stretching_constant_eV_per_Å2": 3.3}, {"to": "2 O", "distance_Å": 2.08, "stretching_constant_eV_per_Å2": 1.2}], "principal_stiffnesses_against_moving_that_atom_alone_eV_per_Å2": {"Sc": [14.5, 19.7, 21.3], "Ga in the pure crystal": [13.7, 18.4, 19.8]}}, "HSE06": {"mean_conductivity_at_300_K_W_per_m_K": {"pure": 16.4, "1e17 per cm³": 16.4, "1e18 per cm³": 16.4, "1e19 per cm³": 16.4, "1e20 per cm³": 16.0, "1e21 per cm³": 13.6}, "defects_per_cm3_that_lower_it_by": {"a tenth": 4.8e+20, "half": "over 1e21"}, "with_1e20_defects_per_cm3": {"fall_at_300_K_percent": 2.5, "added_thermal_resistivity_at_300_K_m_K_per_kW": 1.5, "conductivity_at_300_K_with_part_of_the_scattering_W_per_m_K": {"the change of mass alone": 16.3, "the change of the bonds alone": 16.0}, "other_conductivities_W_per_m_K": {"along a, at 300 K": {"pure": 12.1, "with_defects": 11.9}, "along b, at 300 K": {"pure": 20.9, "with_defects": 20.3}, "across a and b, at 300 K": {"pure": 16.3, "with_defects": 15.9}, "at 200 K": {"pure": 27.7, "with_defects": 26.5}, "at 400 K": {"pure": 11.8, "with_defects": 11.6}, "at 600 K": {"pure": 7.61, "with_defects": 7.54}, "with boundaries that limit free paths to 20 nm, at 300 K": {"pure": 5.65, "with_defects": 5.52}, "with boundaries that limit free paths to 100 nm, at 300 K": {"pure": 9.04, "with_defects": 8.79}, "with boundaries that limit free paths to 1000 nm, at 300 K": {"pure": 13.1, "with_defects": 12.7}}, "below_which_half_of_the_heat_is_carried_by_relaxation_times_at_300_K": {"frequency_THz": {"pure": 2.2}, "free_path_nm": {"pure": 74}}, "mean_scattering_rates_of_phonons_at_300_K_per_ns": {"1 THz": {"by_the_defects": 0.051, "by_their_mass_alone": 0.0097, "by_their_bonds_alone": 0.045, "in_the_pure_crystal": 21}, "1.5 THz": {"by_the_defects": 0.28, "by_their_mass_alone": 0.051, "by_their_bonds_alone": 0.25, "in_the_pure_crystal": 47}, "2 THz": {"by_the_defects": 1.1, "by_their_mass_alone": 0.18, "by_their_bonds_alone": 0.97, "in_the_pure_crystal": 82}, "3 THz": {"by_the_defects": 3.6, "by_their_mass_alone": 0.91, "by_their_bonds_alone": 4.9, "in_the_pure_crystal": 160}, "4 THz": {"by_the_defects": 13, "by_their_mass_alone": 6.5, "by_their_bonds_alone": 19, "in_the_pure_crystal": 280}, "6 THz": {"by_the_defects": 17, "by_their_mass_alone": 17, "by_their_bonds_alone": 11, "in_the_pure_crystal": 380}}}, "lowest_resonance": "none up to 7.9 THz, below which over 90% of the pure crystal's heat is carried", "the_guest's_neighbours": [{"to": "3 O", "distance_Å": 2.03, "stretching_constant_eV_per_Å2": 7.1}, {"to": "1 O", "distance_Å": 2.12, "stretching_constant_eV_per_Å2": 4.1}, {"to": "2 O", "distance_Å": 2.17, "stretching_constant_eV_per_Å2": 2.6}], "Ga's_neighbours_in_the_pure_crystal": [{"to": "2 O", "distance_Å": 1.94, "stretching_constant_eV_per_Å2": 5.8}, {"to": "1 O", "distance_Å": 1.94, "stretching_constant_eV_per_Å2": 5.4}, {"to": "1 O", "distance_Å": 2.01, "stretching_constant_eV_per_Å2": 3.1}, {"to": "2 O", "distance_Å": 2.08, "stretching_constant_eV_per_Å2": 0.8}], "principal_stiffnesses_against_moving_that_atom_alone_eV_per_Å2": {"Sc": [14.7, 19.7, 21.4], "Ga in the pure crystal": [13.3, 17.4, 19.4]}}, "PBEsol": {"mean_conductivity_at_300_K_W_per_m_K": {"pure": 17.2, "1e17 per cm³": 17.2, "1e18 per cm³": 17.2, "1e19 per cm³": 17.2, "1e20 per cm³": 16.7, "1e21 per cm³": 13.9}, "defects_per_cm3_that_lower_it_by": {"a tenth": 4.2e+20, "half": "over 1e21"}, "with_1e20_defects_per_cm3": {"fall_at_300_K_percent": 2.8, "added_thermal_resistivity_at_300_K_m_K_per_kW": 1.7, "conductivity_at_300_K_with_part_of_the_scattering_W_per_m_K": {"the change of mass alone": 17.0, "the change of the bonds alone": 16.6}, "other_conductivities_W_per_m_K": {"along a, at 300 K": {"pure": 12.5, "with_defects": 12.2}, "along b, at 300 K": {"pure": 22.4, "with_defects": 21.7}, "across a and b, at 300 K": {"pure": 16.8, "with_defects": 16.3}, "at 200 K": {"pure": 29.1, "with_defects": 27.7}, "at 400 K": {"pure": 12.3, "with_defects": 12.1}, "at 600 K": {"pure": 7.93, "with_defects": 7.84}, "with boundaries that limit free paths to 20 nm, at 300 K": {"pure": 5.83, "with_defects": 5.69}, "with boundaries that limit free paths to 100 nm, at 300 K": {"pure": 9.48, "with_defects": 9.19}, "with boundaries that limit free paths to 1000 nm, at 300 K": {"pure": 13.8, "with_defects": 13.3}}, "below_which_half_of_the_heat_is_carried_by_relaxation_times_at_300_K": {"frequency_THz": {"pure": 2.2}, "free_path_nm": {"pure": 72}}, "mean_scattering_rates_of_phonons_at_300_K_per_ns": {"1 THz": {"by_the_defects": 0.061, "by_their_mass_alone": 0.011, "by_their_bonds_alone": 0.057, "in_the_pure_crystal": 18}, "1.5 THz": {"by_the_defects": 0.32, "by_their_mass_alone": 0.059, "by_their_bonds_alone": 0.32, "in_the_pure_crystal": 40}, "2 THz": {"by_the_defects": 1.2, "by_their_mass_alone": 0.22, "by_their_bonds_alone": 1.3, "in_the_pure_crystal": 70}, "3 THz": {"by_the_defects": 6.7, "by_their_mass_alone": 0.9, "by_their_bonds_alone": 14, "in_the_pure_crystal": 140}, "4 THz": {"by_the_defects": 13, "by_their_mass_alone": 6.9, "by_their_bonds_alone": 20, "in_the_pure_crystal": 230}, "6 THz": {"by_the_defects": 16, "by_their_mass_alone": 13, "by_their_bonds_alone": 12, "in_the_pure_crystal": 350}}}, "lowest_resonance": "none up to 7.5 THz, below which over 90% of the pure crystal's heat is carried", "the_guest's_neighbours": [{"to": "3 O", "distance_Å": 2.03, "stretching_constant_eV_per_Å2": 7.1}, {"to": "1 O", "distance_Å": 2.13, "stretching_constant_eV_per_Å2": 3.9}, {"to": "2 O", "distance_Å": 2.17, "stretching_constant_eV_per_Å2": 2.6}], "Ga's_neighbours_in_the_pure_crystal": [{"to": "3 O", "distance_Å": 1.95, "stretching_constant_eV_per_Å2": 5.7}, {"to": "1 O", "distance_Å": 2.02, "stretching_constant_eV_per_Å2": 3.2}, {"to": "2 O", "distance_Å": 2.08, "stretching_constant_eV_per_Å2": 1.2}], "principal_stiffnesses_against_moving_that_atom_alone_eV_per_Å2": {"Sc": [13.5, 18.4, 20.0], "Ga in the pure crystal": [12.6, 16.7, 18.4]}}}, "agreement": "At 300 K, 1e20 of these defects per cm³ lower the mean conductivity by 2.9% in r²SCAN, 2.5% in HSE06 and 2.8% in PBEsol. So the methods agree closely on the added resistivity, whose largest value is 1.09 times the smallest. Beside that of the Ga that it replaces, the guest's mean stiffness is 7% higher in r²SCAN, 11% higher in HSE06 and 9% higher in PBEsol. In every method the change of the bonds alone scatters more than that of mass. None of them has a resonance in the range that was searched.", "structure": {"host": {"cell_in_Å": {"r²SCAN": {"a": 12.276, "b": 3.047, "c": 5.822, "β": 103.8}, "HSE06": {"a": 12.285, "b": 3.042, "c": 5.807, "β": 103.736}, "PBEsol": {"a": 12.273, "b": 3.049, "c": 5.811, "β": 103.733}}, "sites_in_r²SCAN": [["Ga", "4i", 0.0907, 0.0, 0.295], ["Ga", "4i", 0.3412, 0.0, 0.1853], ["O", "4i", 0.1647, 0.0, 0.6094], ["O", "4i", 0.1733, 0.0, 0.0629], ["O", "4i", 0.4963, 0.0, 0.7561]], "starting_structure": "a measured one from the Crystallography Open Database"}, "the_guest's_place_in_r²SCAN_as_fractions_of_the_cell": [0.343, 0.0, 0.193], "nearby_atoms_in_r²SCAN_in_Å_from_the_guest_with_x_along_a_and_y_in_the_plane_of_a_and_b": [["Sc", 0.0, 0.0, 0.0], ["O", 2.01, 0.0, 0.32], ["O", -0.4, -1.62, 1.17], ["O", -0.4, 1.62, 1.17], ["O", -1.98, 0.0, -0.78], ["O", 0.14, -1.59, -1.48], ["O", 0.14, 1.59, -1.48], ["Ga", -0.01, 3.08, -0.05], ["Ga", -0.01, -3.08, -0.05], ["Ga", -1.76, -1.53, -2.15], ["Ga", -1.76, 1.53, -2.15], ["Ga", 0.11, -1.55, 2.93], ["Ga", 0.11, 1.55, 2.93], ["Ga", -3.28, 0.0, 0.56], ["O", 1.09, 0.0, 3.16], ["Ga", 2.96, -1.54, 0.59], ["Ga", 2.96, 1.54, 0.59]]}, "notes": {"on all the methods": ["These values are for this defect alone, spread at random, with no clusters or precipitates. The higher concentrations may be far more than the crystal can dissolve.", "Spin–orbit coupling is left out.", "In r²SCAN, the added resistivity at 1e20 per cm³ changes by 3% without the finest mesh of wavevectors, by relaxation times, and by 1.7% if the second neighbours' own force constants come from the strain alone.", "One of the pure crystal's shear moduli can be found from its long waves in two ways, which elasticity requires to agree. As speeds of sound, they differ by 8% in r²SCAN, probably from errors in the supercell's most distant force constants. ", "The pure crystal's own force constants and scattering rates were calculated once beforehand, in 1,291 core-hours, which the runs below leave out."]}, "run_times": ["r²SCAN relaxation in VASP, 2 runs (90 atoms): 581 to 1,573 s each on 16 vCPUs (AMD EPYC, Intel Xeon).", "r²SCAN force constants in VASP, 5 runs (90 atoms): 1,671 to 2,584 s each on 16 vCPUs (AMD EPYC, Intel Xeon).", "the change in the force constants, and the supercell's stability, 4 runs: 1 to 2 s each on 4 vCPUs (AMD EPYC, Intel Xeon).", "r²SCAN relaxation in VASP (160 atoms): 1,476 s on 32 vCPUs (AMD EPYC).", "r²SCAN force constants in VASP, 5 runs (160 atoms): 1,921 to 5,444 s each on 32 vCPUs (AMD EPYC, Intel Xeon).", "the T-matrix, and the Boltzmann equation in phono3py, 3 runs: 109 to 121 s each on 16 vCPUs (Intel Xeon).", "the scattering's phase shifts, for any resonances, 3 runs: 78 to 92 s each on 16 vCPUs (AMD EPYC).", "HSE06 relaxation in VASP (90 atoms): 1,321 s on 32 vCPUs (AMD EPYC).", "HSE06 force constants in VASP, 5 runs (90 atoms): 2,734 to 3,513 s each on 32 vCPUs (AMD EPYC, Intel Xeon).", "PBEsol relaxation in VASP (90 atoms): 325 s on 16 vCPUs (AMD EPYC).", "PBEsol force constants in VASP (90 atoms): 1,675 s on 16 vCPUs (Intel Xeon)."]}